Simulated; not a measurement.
{"formula": "Eu5Ru2O12", "space_group": "C2/m", "property": "phonon spectrum", "method": {"name": "harmonic phonons by finite displacements in r²SCAN", "program": "The DFT code for the forces and phonopy 4.13 for the interpolation, with our own scripts for the force constants and sums", "known_error": "In our tests of r²SCAN on magnetic insulators, mostly with a U, the highest optical frequency at Γ, without any longitudinal shift, was typically 1% from the measured one and at worst 35% (17 crystals), and the entropy, which lacks the spins' part, up to 22% too low (4)."}, "notes": ["The force constants are from frozen waves at 8 distinct wavevectors, on a superlattice that is at least 11 Å across.", "Its magnetic state has less symmetry than its space group, as has any distortion that comes with it, which can split modes, and where it makes two kinds of one named point, the softer is listed.", "The sums over the modes are given whether or not the crystal survives to each temperature, and leave out anharmonicity, thermal expansion and the spins' part.", "An instability between the calculated wavevectors could be missed, as could a weak one to a uniform strain.", "The Debye temperature is that of a Debye spectrum with the same mean frequency, and can lie far from the usual one, which rests on the sound waves.", "The dispersion's lines are in the reciprocal axes of the conventional cell, and run from Γ up to the wave that doubles the primitive cell. A point with * is interpolated, which is least sure for the lowest branches, and can make a real mode imaginary. The moments make some equivalent directions unlike. Each line is only one of those, and its indices don't say which. Without the LO–TO splitting, its longitudinal modes may be too low at ζ = 0, and any interpolated point is less sure.", "Wavevectors q are in the reciprocal axes of the conventional cell.", "The remaining notes are on the crystal's structure and ground state.", "r²SCAN puts Eu's filled 4f levels too high, which narrows the gap of a compound of divalent Eu or closes it, and its volume can be 5% too small. It also binds trivalent Eu too weakly, by about 0.6 eV for each Eu atom beyond its usual error, in our test against measurement.", "Beside the open 4f shell of trivalent Ce, Eu or Yb, the gap in r²SCAN usually opens at the 4f levels, and was 4 to 8 times too narrow in our tests on five oxides.", "r²SCAN can choose the wrong magnetic order, or give one to a crystal that really has none."], "caution": "Some of these results are doubtful; see the notes after them.", "values": {"has_imaginary_modes": false, "highest_frequency_cm-1": 668, "optical_frequencies_at_gamma_cm-1": [89, 99, 110, 113, 119, 121, 129, 136, 138, 143, 161, 169, 178, 179, 186, 195, 221, 228, 271, 272, 281, 284, 292, 304, 306, 309, 311, 316, 323, 332, 335, 338, 342, 357, 385, 398, 420, 426, 427, 432, 442, 450, 457, 458, 478, 491, 503, 521, 566, 568, 603, 629, 634, 664], "frequencies_at_zone_boundary_cm-1": {"q = (0, 0, 1/2)": [57, 58, 60, 70, 109, 112, 114, 118, 125, 128, 129, 135, 143, 145, 172, 180, 184, 190, 196, 219, 226, 272, 274, 285, 287, 288, 298, 301, 310, 312, 315, 329, 331, 332, 341, 364, 370, 399, 406, 420, 424, 425, 436, 436, 455, 456, 463, 472, 490, 507, 519, 566, 569, 604, 607, 656, 666], "q = (1, 0, 1/2)": [68, 79, 80, 93, 93, 101, 103, 117, 126, 129, 139, 148, 154, 164, 168, 169, 178, 185, 190, 207, 214, 261, 281, 283, 284, 290, 295, 310, 310, 314, 320, 332, 333, 340, 346, 355, 359, 392, 397, 414, 418, 428, 433, 441, 455, 461, 480, 488, 490, 506, 518, 521, 599, 626, 635, 642, 663], "q = (1, 0, 0)": [69, 71, 76, 80, 93, 99, 121, 124, 125, 128, 132, 138, 138, 140, 180, 181, 184, 190, 207, 212, 216, 261, 280, 284, 285, 297, 300, 306, 310, 312, 314, 319, 323, 337, 348, 351, 353, 395, 414, 417, 424, 426, 427, 436, 460, 463, 467, 490, 499, 503, 518, 520, 614, 627, 630, 642, 655], "q = (1/2, 1/2, 1/2)": [76, 87, 94, 95, 106, 109, 112, 114, 119, 134, 142, 143, 150, 152, 163, 165, 168, 190, 211, 213, 213, 221, 281, 285, 294, 300, 310, 317, 326, 329, 346, 351, 353, 357, 365, 370, 370, 376, 380, 381, 396, 413, 425, 434, 446, 448, 476, 487, 499, 504, 521, 564, 574, 604, 628, 643, 646], "q = (1/2, 1/2, 0)": [81, 83, 86, 86, 100, 103, 112, 113, 115, 115, 127, 151, 151, 160, 173, 178, 184, 185, 201, 212, 217, 224, 278, 291, 295, 297, 314, 314, 325, 337, 345, 357, 357, 359, 360, 361, 368, 374, 377, 386, 395, 410, 424, 431, 437, 438, 478, 483, 499, 501, 524, 567, 572, 620, 625, 627, 657]}, "dispersion_cm-1": {"(ζ, 0, 0)": {"ζ = 0": [0, 0, 0, 89, 99, 110, 113, 119, 121, 129, 136, 137, 143, 161, 169, 178, 179, 186, 195, 221, 228, 271, 272, 281, 284, 292, 304, 306, 309, 311, 316, 323, 332, 335, 338, 342, 357, 385, 398, 420, 426, 427, 432, 442, 450, 457, 458, 478, 491, 503, 521, 566, 568, 603, 629, 634, 664], "ζ = 1/2*": [39, 41, 81, 86, 93, 106, 107, 119, 121, 128, 133, 135, 138, 164, 173, 176, 186, 193, 197, 215, 221, 266, 276, 282, 285, 294, 302, 305, 312, 313, 315, 322, 333, 336, 341, 344, 354, 394, 401, 420, 425, 427, 429, 437, 458, 463, 465, 482, 491, 500, 526, 539, 584, 619, 629, 637, 664], "ζ = 1": [69, 71, 76, 80, 93, 99, 121, 124, 125, 128, 132, 138, 138, 140, 180, 181, 184, 190, 207, 212, 216, 261, 280, 284, 285, 297, 300, 306, 310, 312, 314, 319, 323, 337, 348, 351, 353, 395, 414, 417, 424, 426, 427, 436, 460, 463, 467, 490, 499, 503, 518, 520, 614, 627, 630, 642, 655]}, "(0, ζ, 0)": {"ζ = 0": [0, 0, 0, 89, 99, 110, 113, 119, 121, 129, 136, 137, 143, 161, 169, 178, 179, 186, 195, 221, 228, 271, 272, 281, 284, 292, 304, 306, 309, 311, 316, 323, 332, 335, 338, 342, 357, 385, 398, 420, 426, 427, 432, 442, 450, 457, 458, 478, 491, 503, 521, 566, 568, 603, 629, 634, 664], "ζ = 1/2*": [75, 78, 88, 91, 95, 102, 106, 111, 113, 126, 136, 145, 157, 162, 164, 181, 183, 185, 201, 213, 218, 223, 278, 291, 294, 305, 307, 310, 328, 336, 344, 354, 356, 359, 360, 363, 371, 375, 382, 385, 392, 412, 425, 432, 437, 438, 476, 486, 499, 502, 516, 549, 604, 612, 621, 628, 656], "ζ = 1": [69, 71, 76, 80, 93, 99, 121, 124, 125, 128, 132, 138, 138, 140, 180, 181, 184, 190, 207, 212, 216, 261, 280, 284, 285, 297, 300, 306, 310, 312, 314, 319, 323, 337, 348, 351, 353, 395, 414, 417, 424, 426, 427, 436, 460, 463, 467, 490, 499, 503, 518, 520, 614, 627, 630, 642, 655]}, "(0, 0, ζ)": {"ζ = 0": [0, 0, 0, 89, 99, 110, 113, 119, 121, 129, 136, 137, 143, 161, 169, 178, 179, 186, 195, 221, 228, 271, 272, 281, 284, 292, 304, 306, 309, 311, 316, 323, 332, 335, 338, 342, 357, 385, 398, 420, 426, 427, 432, 442, 450, 457, 458, 478, 491, 503, 521, 566, 568, 603, 629, 634, 664], "ζ = 1/4*": [30, 34, 62, 80, 90, 111, 117, 117, 120, 129, 136, 140, 145, 158, 167, 175, 186, 188, 195, 220, 227, 272, 272, 283, 284, 291, 301, 303, 309, 310, 316, 325, 332, 336, 341, 354, 364, 391, 400, 422, 424, 427, 431, 439, 453, 457, 461, 476, 490, 505, 520, 566, 569, 604, 614, 649, 665], "ζ = 1/2": [57, 58, 60, 70, 109, 112, 114, 118, 125, 128, 129, 135, 143, 145, 172, 180, 184, 190, 196, 219, 226, 272, 274, 285, 287, 288, 298, 301, 310, 312, 315, 329, 331, 332, 341, 364, 370, 399, 406, 420, 424, 425, 436, 436, 455, 456, 463, 472, 490, 507, 519, 566, 569, 604, 607, 656, 666]}}, "density_of_states": {"bin_width_cm-1": 40, "percent_of_modes": [0, 3, 11, 9, 9, 4, 3, 12, 11, 7, 8, 5, 5, 2, 2, 5, 3]}, "mean_frequency_cm-1": 314, "mean_frequency_by_element_cm-1": {"Eu": 137, "Ru": 252, "O": 398}, "debye_temperature_of_the_mean_frequency_K": 603, "widest_gap_cm-1": 8, "branch_groups": [{"branches": 50, "range_cm-1": [0, 508], "kinetic_energy_percent": {"O": 59, "Eu": 30, "Ru": 11}}, {"branches": 7, "range_cm-1": [516, 668], "kinetic_energy_percent": {"O": 93}}], "zero_point_energy_meV_per_atom": 58.4, "vibrational_free_energy_meV_per_atom": {"50 K": 58, "100 K": 56, "200 K": 46, "298 K": 28, "600 K": -66, "1000 K": -246}, "vibrational_entropy_J_per_K_mol_atoms": {"50 K": 1.5, "100 K": 5.4, "200 K": 14.1, "298 K": 21.5, "600 K": 36.9, "1000 K": 49.2}, "isochoric_heat_capacity_J_per_K_mol_atoms": {"50 K": 3.3, "100 K": 8.7, "200 K": 16.4, "298 K": 20.1, "600 K": 23.5, "1000 K": 24.4}, "isochoric_specific_heat_at_298_K_J_per_g_K": 0.332, "mean_on_site_force_constant_N_per_m": {"Eu": 197, "Ru": 501, "O": 165}, "rms_displacement_along_one_axis_at_298_K_Å": {"Eu": 0.066, "Ru": 0.06, "O": 0.08}, "rms_displacement_along_one_axis_at_0_K_Å": {"Eu": 0.031, "Ru": 0.031, "O": 0.056}, "rms_displacement_by_axis_at_298_K_Å": {"Eu": {"a": 0.064, "b": 0.069, "c": 0.066}, "Ru": {"a": 0.057, "b": 0.06, "c": 0.063}, "O": {"a": 0.08, "b": 0.079, "c": 0.082}}}, "structure": {"cell": {"a": 12.561, "b": 5.849, "c": 7.495, "beta": 107.53}, "sites": [["Eu", "2a", 0, 0, 0], ["Eu", "4i", 0.3061, 0, 0.1427], ["Eu", "4i", 0.3112, 0, 0.6693], ["Ru", "4h", 0, 0.2357, 0.5], ["O", "4i", 0.0006, 0, 0.6878], ["O", "4i", 0.4993, 0, 0.3248], ["O", "8j", 0.1542, 0.2503, 0.0761], ["O", "8j", 0.1605, 0.2573, 0.5797]], "relaxed_in": "r²SCAN", "starting_structure": "a calculated one from the Open Quantum Materials Database"}, "ground_state": {"method": "r²SCAN", "program": "dft", "energy_above_hull_meV_per_atom": 0, "magnetic_order": "antiferromagnetic"}, "notes_on_the_results": {"notes": ["With so small a gap the electrons are smeared by 0.15 eV, as a metal's are, which can put some of them across it.", "The band gap in r²SCAN is too small for Born charges, so the LO–TO splitting is left out near Γ, and the top of each band of modes may be too low. So may the highest frequency, and any gap between the bands may be too wide or not be real.", "The zone's boundary is listed only where a wave doubles the cell. The softest mode there has 90% of its kinetic energy on Eu, and moves the atoms mostly along b. Eu moves furthest.", "The forces are those of its calculated antiferromagnetic order at 0 K.", "The remaining notes are on the crystal's structure and ground state.", "Its Eu has a moment of about 6 μB, which marks it as trivalent, or nearly so. The real trivalent ion has no moment in its ground state, since its orbital moment, which is left out here, cancels its spin. r²SCAN also puts its one empty majority-spin 4f level at or just above the Fermi level, which closes any real gap or makes it far too narrow.", "In its magnetic order, a distortion strains the crystal by up to 0.7% and shifts atoms by up to 0.03 Å, which is averaged out in the structure that is given.", "The ground state leaves out spin–orbit coupling, which is strong on Ru, and can change or remove the moments, and with them the order and any gap."]}, "run_times": {"this_property": ["r²SCAN single point, 271 runs (spin-polarised): from 82 s (38 atoms, 96 k-points) to 5.4 min (76 atoms, 48 k-points) on 16 vCPUs (AMD EPYC), summing to 15 h.", "phonopy, phonon spectrum and thermal properties from given force constants (19 atoms): 3 s on 4 vCPUs (Intel Xeon).", "phonopy, phonon density of states from given force constants (19 atoms): 2 s on 4 vCPUs (Intel Xeon).", "phonopy, phonon dispersion from given force constants (19 atoms): 1 s on 4 vCPUs (Intel Xeon).", "Together these used 236 vCPU-hours."]}}